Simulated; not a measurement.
{"formula": "NbHPo2", "space_group": "R3m", "property": "effective masses", "method": {"name": "r²SCAN+rVV10 without spin–orbit coupling or phonons, as the bare bands' conductivity masses, averaged over each edge's carriers at 300 K", "program": "The DFT code and BoltzTraP2 26.3.1", "known_error": "Without spin–orbit coupling, masses in compounds of Tl, Pb, Bi, Po or At can be far off, and in our tests on two lead chalcogenides were about four times the measured ones or more."}, "notes": ["A carrier's mass is the harmonic mean over directions.", "The distance to the next band is the least at one k-point, among the states within 0.1 eV of the edge.", "Spin–orbit coupling on its heavy atoms can change the masses markedly.", "Coordinates of k are in the reciprocal axes of the conventional cell.", "The remaining notes are on the crystal's structure and ground state.", "Nearly all the compounds of Po from which the hull is built are copies of like elements' compounds, so a missing competing phase is likelier than usual.", "Without spin–orbit coupling, the gap in r²SCAN+rVV10 of a compound of Pb, Bi or Po can be far wider than the real one, as it is in PbTe and Bi₂Te₃.", "With spin–orbit coupling a gap in r²SCAN+rVV10 is usually too narrow, so it needn't be nearer the real one than the gap without."], "values": {"electron_mass_mₑ": 0.5, "electron_masses_by_direction_mₑ": {"in the ab plane": 0.53, "along c": 0.45}, "electron_density_of_states_mass_mₑ": 1.6, "effective_density_of_conduction_states_at_300_K_per_cm3": 5.2e+19, "conduction_bottom_at": "near k = (0.19, 0.19, 0)", "distance_to_the_next_conduction_band_eV": 1.0, "hole_mass_mₑ": 0.4, "hole_masses_by_direction_mₑ": {"in the ab plane": 0.32, "along c": 0.88}, "hole_density_of_states_mass_mₑ": 1.3, "effective_density_of_valence_states_at_300_K_per_cm3": 3.6e+19, "valence_top_at": "zone-boundary point k = (0.5, 0, 0.5)", "distance_to_the_next_valence_band_eV": 1.54}, "structure": {"cell": {"a": 3.67, "c": 22.648}, "sites": [["Nb", "3a", 0, 0, 0], ["H", "3a", 0, 0, 0.333], ["Po", "3a", 0, 0, 0.5777], ["Po", "3a", 0, 0, 0.7555]], "relaxed_in": "r²SCAN+rVV10", "starting_structure": "a guess, made by putting other elements into another crystal's structure, with its cell estimated from like compounds, by learned potentials and a fit to DFT's volumes"}, "ground_state": {"method": "r²SCAN+rVV10", "program": "dft", "energy_above_hull_meV_per_atom": 0, "magnetic_order": "none"}, "run_times": {"this_property": ["r²SCAN+rVV10 single point with band energies, 6 runs (4 atoms, 338 k-points): from 15 s (bands at 80 k-points) to 31 s (bands at 320 k-points) on 4 vCPUs (AMD EPYC), summing to 2.4 min.", "BoltzTraP2, band interpolation and Boltzmann transport (4 atoms, 4 bands, 638 irreducible k-points): 43 s on 4 vCPUs (AMD EPYC).", "Together these used 12 vCPU-minutes."]}}